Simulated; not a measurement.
{"formula": "ScVN2", "space_group": "R-3m", "property": "band gap", "method": {"name": "HSE06, without phonons or spin–orbit coupling", "program": "dft", "known_error": "In our tests on 44 magnetic insulators of 3d metals, HSE06 missed the measured gap, mostly an edge of absorption, by 0.7 eV on average, and was usually too wide."}, "notes": ["Whether the gap is direct is judged in the zone of the magnetic cell, which is 4 times as large as the crystal's primitive cell and folds its bands.", "HSE06 can open a false gap in a magnetic chalcogenide, pnictide or intermetallic compound of V, Cr, Fe, Co or Ni that is really a metal, or make a real gap far too wide: in one of our tests three times the measured one.", "The remaining notes are on the crystal's structure and ground state.", "r²SCAN can give a metal moments that are too large, or that the real one lacks, and can choose the wrong order."], "caution": "Some of these results are doubtful; see the notes after them.", "structure": {"cell": {"a": 3.046, "c": 14.939}, "sites": [["Sc", "3a", 0, 0, 0], ["V", "3b", 0, 0, 0.5], ["N", "6c", 0, 0, 0.2454]], "relaxed_in": "r²SCAN", "starting_structure": "a calculated one from the Alexandria database"}, "values": {"band_gap_eV": 1.04, "gap_type": "indirect", "least_direct_gap_eV": 1.44}, "ground_state": {"method": "r²SCAN", "program": "dft", "energy_above_hull_meV_per_atom": 53, "band_gap_eV": 0.0, "magnetic_order": "antiferromagnetic"}, "notes_on_the_results": {"notes": ["HSE06's state is the lower of two that were found with the d or f orbitals filled differently, by 6 meV per atom.", "The structure was relaxed as a metal's, since r²SCAN leaves it no gap.", "The remaining notes are on the crystal's structure and ground state.", "In its magnetic order, a distortion strains the crystal by up to 1.2% and shifts atoms by up to 0.04 Å, which is averaged out in the structure that is given."]}, "run_times": {"this_property": ["HSE06 single point with band energies, 2 runs (16 atoms, 90 k-points, bands at 8 k-points, spin-polarised): 94 s to 2.6 min each on 16 vCPUs (AMD EPYC).", "PBEsol+U single point, 2 runs (16 atoms, 20 k-points, spin-polarised): 5 to 6 s each on 4 vCPUs (AMD EPYC).", "PBEsol+U search for the lowest filling of the orbitals (16 atoms, 20 k-points, spin-polarised, light settings): 2.1 min on 4 vCPUs (AMD EPYC).", "Together these used 76 vCPU-minutes."]}}